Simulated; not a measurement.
{"formula": "C7H4BrN3O2", "space_group": "P2_1/c", "property": "Bader charges", "method": {"name": "r²SCAN+rVV10, with Bader's analysis of the density", "program": "our DFT code", "known_error": "In our tests on over 100 crystals, our DFT code's and VASP's mean charges of an element differed by 0.01 e in the median, and by about 0.3 e at most, in perchlorates, where our DFT code's match a calculation with all the electrons."}, "notes": ["Sites are numbered by element in the order of the structure's list, and are given only where an element's atoms differ by 0.05 e or more.", "A Bader charge is not an oxidation state: in a salt it's usually smaller, and in an alloy it also counts how the atoms share the space.", "Our own script averages the atoms' charges, and gives any maximum of the density on a bond between two like atoms of a non-metal or metalloid to those atoms."], "caution": "The crystal's structure or ground state is in some doubt; see the notes after the results.", "values": {"mean_charges_e": {"C": 0.29, "H": 0.32, "O": -0.51, "N": -0.76, "Br": -0.01}, "charges_of_unlike_sites_e": {"C1": 0.3, "C2": 0.04, "C3": 0.06, "C4": 0.12, "C5": -0.07, "C6": 0.93, "C7": 0.66, "H1": 0.14, "H2": 0.14, "H3": 0.51, "H4": 0.49, "N1": 0.31, "N2": -1.29, "N3": -1.31}, "mean_basin_volumes_Å3": {"C": 9.3, "H": 4.4, "O": 16.3, "N": 15.0, "Br": 34.2}}, "structure": {"cell": {"a": 4.148, "b": 14.779, "c": 13.169, "beta": 103.42}, "sites": [["C", "4e", 0.032, 0.1571, 0.1938], ["C", "4e", 0.0374, 0.5795, 0.2565], ["C", "4e", 0.0471, 0.7433, 0.2744], ["C", "4e", 0.1835, 0.5874, 0.1723], ["C", "4e", 0.1913, 0.7508, 0.1911], ["C", "4e", 0.2662, 0.5087, 0.123], ["C", "4e", 0.2657, 0.6738, 0.1358], ["H", "4e", 0.0079, 0.1975, 0.6842], ["H", "4e", 0.0192, 0.0137, 0.2164], ["H", "4e", 0.4663, 0.6267, 0.0161], ["H", "4e", 0.4736, 0.7421, 0.0324], ["O", "4e", 0.2484, 0.2194, 0.0652], ["O", "4e", 0.2751, 0.0735, 0.0845], ["N", "4e", 0.1943, 0.1489, 0.1091], ["N", "4e", 0.3424, 0.0543, 0.5818], ["N", "4e", 0.4091, 0.6809, 0.0561], ["Br", "4e", 0.2969, 0.634, 0.6458]], "relaxed_in": "r²SCAN+rVV10", "starting_structure": "a measured one from the Crystallography Open Database"}, "ground_state": {"method": "r²SCAN+rVV10", "program": "our DFT code", "energy_above_hull_meV_per_atom": 450, "magnetic_order": "none"}, "notes_on_the_results": {"notes": ["The remaining notes are on the crystal's structure and ground state.", "In our tests on crystals of molecules, so narrow a gap in r²SCAN+rVV10 was typically 25 to 40% narrower than HSE06's, which may itself be too narrow."]}, "run_times": {"this_property": ["Our DFT code, r²SCAN+rVV10 single point with Bader charges (68 atoms, 56 k-points): 41 s on 16 vCPUs (Intel Xeon)."]}}